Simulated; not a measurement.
{"layers_of": "HfCp", "formula": "HfC5H5", "series": "Only the coverage changes.", "abbreviations": {"Cp": "cyclopentadienyl, C5H5"}, "face": "HfN(100)", "about": "Part of a network of reactions for the thermal atomic layer deposition of HfN on itself. The slab was cut from the crystal at rev-vdW-DF2's lattice (a = 4.529 Å), and is 6.9 Å thick, with its lowest 50% of atoms held and Hf and N outermost. In rev-vdW-DF2 it had the lowest surface energy of 6 endings with the film's own formula, of 6 low-index faces that aren't polar, each in its smallest cell. In rev-vdW-DF2's tests of this slab with Cl, CO and an adatom, a finer k-mesh than the energies' moved an energy of adsorption by up to 0.02 eV (1.1%), a wider cell (where the site was the same) by 0.01 eV (0.6%), and more held layers by 0.07 eV (3.0%), where the percentages are of those energies' mean size. Its low work function can bring the program's warning of density in the vacuum, but 7.5 Å more vacuum moved the energies of NH₃, NH₂ and Br by at most 0.001 eV (0.1% of their binding). Vibrations are taken on a rigid slab, so by the reduced mass the stretch of a bond to one of its N, other than H's, can be a quarter or more too low.", "method": "Plane-wave PAW DFT in our DFT code. rev-vdW-DF2 made the structures and vibrations, from starts that learned potentials proposed, and r²SCAN+rVV10, optB88-vdW and RPBE are single points on those structures. optB88-vdW is close kin to rev-vdW-DF2, so their agreement shows little. RPBE has no dispersion, so it binds large fragments too weakly, to the slab and to each other. A star marks what is adsorbed. Energies are electronic, with no zero-point energy unless they say so. PET-MAD ran with D3 dispersion. The slab is Hf40N40, with its lowest 40 atoms held, in a cell of 1.03 nm² by 27.5 Å, with a dipole correction. Its k-mesh is 2×2 shifted for structures and 3×3 for energies, which are extrapolated from a Gaussian smearing of 0.2 eV. Each energy had a search for lower electronic states. rev-vdW-DF2's also tested for a magnet, and the other methods have spin only where it found one. Each layer is the lowest that was found with every copy whole and touching the slab, and with no atom of the slab over about 1.8 Å from its site. It has to repeat with the cell, so an order that doesn't fit is missed. Copies may not come within bonding distance, of about 1.25 single bonds, except by metal, Si or B atoms, or as bare P. Nothing here tests a layer against breaking up, or against a compound of the film. The cell holds only a few copies, and some counts can't pack evenly in it. So where the binding jumps, and by how much, depends on the cell as well as on the ligand. ", "known_errors": ["Against 9 binding energies of H, O and small molecules on Ru, Rh and Ir, derived from measurements, the mean absolute error was 0.33 eV (29% of the mean size) in rev-vdW-DF2, 0.49 (43%) in r²SCAN+rVV10, 0.33 (29%) in optB88-vdW and 0.29 (25%) in RPBE. In rev-vdW-DF2, all of them were too strong. RPBE's error is mostly that of NH₃ and two alkanes, which it binds too weakly or not at all. In rev-vdW-DF2, 7 differences between them of over 0.2 eV (0.61 on average) were 25% off, and 100% had the right sign. So rev-vdW-DF2 missed our pass mark (0.2 eV and 25%, with differences under 50% off and 85% right in sign). Trends between faces are barely tested. No measured case had a halogen, a precursor or a large ligand, or was on Mo or a compound.", "Against the 7 densest layers seen in vacuum on Ru and Rh, the mean absolute error was 0.10 of a layer (17% of the mean size) in rev-vdW-DF2, 0.14 (23%) in r²SCAN+rVV10, 0.10 (17%) in optB88-vdW and 0.08 (14%) in RPBE. Ours end where one more molecule binds by under 30 kT, partly at assumed temperatures, and Cl's and Br's were 56% and 31% too dense in rev-vdW-DF2, though slow sticking may limit the measured ones. Against 2 measured falls of binding with coverage on Ru, the mean absolute error was 0.18 eV (41% of the mean size) in rev-vdW-DF2, 0.15 (34%) in r²SCAN+rVV10, 0.18 (40%) in optB88-vdW and 0.07 (16%) in RPBE. So rev-vdW-DF2 met our pass mark (20% in the layers, and 0.2 eV and 50% in the falls). No measured case was of a large ligand, or on Mo or a compound.", "For 42 random fragments and faces, a search twice as long from another seed differed by 0.010 eV a copy on average over 216 counts (4% of their mean change with coverage), and 0.24 at worst, where no atom of the slab had moved by over 0.8 Å. Where one had, it was 0.037 eV a copy on average over 69 counts (11% of their mean change with coverage), and 0.23 at worst.", "In 54 random cases with no spin in the narrower cells, VASP's r²SCAN+rVV10 gave the changes in a copy's mean energy with coverage within 0.011 eV of this program's on average (2.4% of their mean size), and 0.05 eV at worst."], "search": "At each count the learned potential PET-MAD began 64 to 96 relaxations, of ordered and random arrangements and of changes to the lowest. Another learned potential also ranked the lowest, with short anneals. DFT relaxed up to 4 of each count, and a lower one may exist.", "reaction": "Hf(solid) + 5 CH4(g) → Hf(Cp)* + 7.5 H2(g)", "how_to_read": "A further copy's energy is the mean for those added since the row before. Structures have z from the clean slab's highest atom, and leave out H. Distances between copies leave out H.", "clean_face_in_rev-vdW-DF2": {"sides_Å": [[10.13, 0.0], [0.0, 10.13]], "repeats_of_its_smallest_cell": 10, "work_function_eV": 2.87, "highest_atoms_Å": "Hf 6.09 7.09 -2.32; Hf 7.10 4.05 -2.32; Hf 8.11 1.01 -2.32; Hf 3.05 6.08 -2.32; Hf 4.06 3.04 -2.32; Hf 5.07 0.00 -2.32; Hf 0.01 5.06 -2.32; Hf 1.02 2.03 -2.32; Hf 2.03 9.12 -2.32; Hf 9.12 8.10 -2.32; N 7.10 9.12 -2.30; N 8.11 6.08 -2.30; N 9.13 3.04 -2.30; N 4.06 8.10 -2.30; N 5.07 5.06 -2.30; N 6.09 2.03 -2.30; N 1.02 7.09 -2.30; N 2.03 4.05 -2.30; N 3.05 1.01 -2.30; N 0.01 0.00 -2.30; Hf 7.10 9.11 -0.14; Hf 8.11 6.08 -0.14; Hf 9.12 3.04 -0.14; Hf 4.06 8.10 -0.14; Hf 5.07 5.06 -0.14; Hf 6.09 2.02 -0.14; Hf 1.02 7.09 -0.14; Hf 2.03 4.05 -0.14; Hf 3.05 1.01 -0.14; Hf 0.01 0.00 -0.14; N 6.09 7.09 0.00; N 7.10 4.05 0.00; N 8.11 1.01 0.00; N 3.05 6.08 0.00; N 4.06 3.04 0.00; N 5.07 0.00 0.00; N 0.01 5.06 0.00; N 1.02 2.02 0.00; N 2.04 9.11 0.00; N 9.13 8.10 0.00"}, "layers": [{"copies": 1, "per_nm²": 1.0, "each_further_copy_eV": {"rev-vdW-DF2": 5.23, "r²SCAN+rVV10": 5.63, "optB88-vdW": 5.06, "RPBE": 6.31, "range": "1.25 eV, 22% of their mean size (0.57 eV without RPBE)", "signs": "agree"}, "in_rev-vdW-DF2": {"copies_by_their_bonds": {"Hf to 4 Hf and 1 N": 1}, "bonds_to_the_slab_Å": {"Hf–Hf": "3.14", "Hf–N": "2.12"}, "mean_bader_charge_e": 0.23, "work_function_eV": 3.46, "moment_of_the_cell_μB": 1.32, "largest_move_of_a_slab_atom_Å": 0.1, "structure_Å": "Hf 10.14 5.07 2.06; C 10.72 6.13 4.24; C 11.32 4.84 4.26; C 10.28 3.87 4.30; C 9.04 4.56 4.30; C 9.31 5.95 4.27"}}, {"copies": 2, "per_nm²": 1.9, "each_further_copy_eV": {"rev-vdW-DF2": 4.04, "r²SCAN+rVV10": 4.6, "optB88-vdW": 3.91, "RPBE": 5.92, "range": "2.01 eV, 44% of their mean size (0.69 eV without RPBE)", "signs": "agree"}, "mean_of_all_copies_eV": {"rev-vdW-DF2": 4.64, "r²SCAN+rVV10": 5.11, "optB88-vdW": 4.49, "RPBE": 6.12}, "in_rev-vdW-DF2": {"copies_by_their_bonds": {"C to 1 Hf; H to 1 Hf; Hf to 4 Hf and 1 N": 1, "Hf to 4 Hf and 1 N": 1}, "bonds_to_the_slab_Å": {"C–Hf": "2.68", "Hf–Hf": "3.09 to 3.22", "Hf–N": "2.12 to 2.14", "H–Hf": "2.33"}, "to_the_nearest_other_copy_Å": "3.04", "contacts_of_bonding_length_between_copies": {"Hf–Hf": 1}, "mean_bader_charge_e": 0.22, "work_function_eV": 3.38, "largest_move_of_a_slab_atom_Å": 0.16, "structure_Å": "Hf 5.02 10.23 2.08; C 4.13 7.96 2.61; C 3.40 8.87 3.46; C 4.31 9.37 4.41; C 5.60 8.82 4.16; C 5.48 7.92 3.07; Hf 4.09 3.00 2.08; C 3.30 2.42 4.39; C 2.77 3.71 4.08; C 3.86 4.63 4.00; C 5.05 3.91 4.24; C 4.72 2.55 4.48"}}, {"copies": 3, "per_nm²": 2.9, "each_further_copy_eV": {"rev-vdW-DF2": 3.66, "r²SCAN+rVV10": 4.18, "optB88-vdW": 3.52, "RPBE": 5.55, "range": "2.03 eV, 48% of their mean size (0.66 eV without RPBE)", "signs": "agree"}, "mean_of_all_copies_eV": {"rev-vdW-DF2": 4.31, "r²SCAN+rVV10": 4.8, "optB88-vdW": 4.17, "RPBE": 5.93}, "in_rev-vdW-DF2": {"copies_by_their_bonds": {"C to 1 Hf; Hf to 4 Hf and 1 N": 2, "Hf to 4 Hf and 1 N": 1}, "bonds_to_the_slab_Å": {"C–Hf": "2.72 to 2.80", "Hf–Hf": "3.03 to 3.28", "Hf–N": "2.16 to 2.20"}, "to_the_nearest_other_copy_Å": "3.03 to 3.09", "contacts_of_bonding_length_between_copies": {"Hf–Hf": 2}, "mean_bader_charge_e": 0.21, "work_function_eV": 3.42, "largest_move_of_a_slab_atom_Å": 0.15, "structure_Å": "Hf 5.12 10.13 2.08; C 4.01 7.99 2.65; C 3.40 8.97 3.52; C 4.38 9.39 4.45; C 5.59 8.69 4.18; C 5.36 7.81 3.10; Hf 7.96 1.06 2.10; C 10.27 1.31 3.12; C 10.08 -0.05 2.74; C 9.05 -0.60 3.58; C 8.61 0.43 4.45; C 9.35 1.61 4.15; Hf 4.21 2.95 2.15; C 2.68 3.72 3.99; C 3.72 4.68 3.94; C 4.93 4.05 4.31; C 4.64 2.69 4.62; C 3.25 2.48 4.42"}}, {"copies": 4, "per_nm²": 3.9, "each_further_copy_eV": {"rev-vdW-DF2": 3.18, "r²SCAN+rVV10": 3.57, "optB88-vdW": 3.07, "RPBE": 5.72, "range": "2.65 eV, 68% of their mean size (0.50 eV without RPBE)", "signs": "agree"}, "mean_of_all_copies_eV": {"rev-vdW-DF2": 4.03, "r²SCAN+rVV10": 4.49, "optB88-vdW": 3.89, "RPBE": 5.88}, "in_rev-vdW-DF2": {"copies_by_their_bonds": {"Hf to 4 Hf and 1 N": 4}, "bonds_to_the_slab_Å": {"Hf–Hf": "3.12 to 3.23", "Hf–N": "2.21"}, "to_the_nearest_other_copy_Å": "3.08", "contacts_of_bonding_length_between_copies": {"Hf–Hf": 4}, "mean_bader_charge_e": 0.14, "work_function_eV": 3.34, "largest_move_of_a_slab_atom_Å": 0.11, "structure_Å": "Hf -0.10 5.06 2.13; C 1.69 3.38 2.87; C 0.61 3.23 3.78; C 0.50 4.43 4.53; C 1.48 5.33 4.06; C 2.23 4.68 3.03; Hf 6.18 7.09 2.13; C 3.84 7.43 3.03; C 4.36 8.74 2.84; C 5.44 8.92 3.75; C 5.58 7.74 4.52; C 4.60 6.81 4.06; Hf 7.09 4.15 2.13; C 5.43 2.34 2.84; C 5.24 3.42 3.75; C 6.42 3.55 4.52; C 7.36 2.58 4.07; C 6.73 1.82 3.04; Hf 9.13 8.00 2.13; C 9.48 10.34 3.03; C 10.79 9.80 2.86; C 10.95 8.72 3.77; C 9.75 8.60 4.52; C 8.84 9.58 4.06"}}, {"copies": 5, "per_nm²": 4.9, "each_further_copy_eV": {"rev-vdW-DF2": 6.86, "r²SCAN+rVV10": 7.44, "optB88-vdW": 6.78, "RPBE": 9.15, "range": "2.37 eV, 31% of their mean size (0.66 eV without RPBE)", "signs": "agree"}, "mean_of_all_copies_eV": {"rev-vdW-DF2": 4.6, "r²SCAN+rVV10": 5.08, "optB88-vdW": 4.47, "RPBE": 6.53}, "in_rev-vdW-DF2": {"copies_by_their_bonds": {"C to 1 Hf; Hf to 4 Hf and 1 N": 2, "Hf to 4 Hf and 1 N": 2, "Hf to 1 Hf": 1}, "bonds_to_the_slab_Å": {"C–Hf": "2.58 to 2.72", "Hf–Hf": "3.10 to 3.73", "Hf–N": "2.19 to 2.23"}, "to_the_nearest_other_copy_Å": "2.25 to 3.07", "contacts_of_bonding_length_between_copies": {"C–Hf": 4, "H–Hf": 1, "Hf–Hf": 4}, "mean_bader_charge_e": 0.1, "work_function_eV": 3.23, "largest_move_of_a_slab_atom_Å": 0.14, "structure_Å": "Hf 1.85 1.11 3.53; C 2.92 -0.10 5.41; C 1.66 0.31 5.90; C 1.64 1.72 5.95; C 2.89 2.20 5.49; C 3.69 1.07 5.14; Hf 0.02 5.08 2.12; C 1.79 3.55 2.51; C 0.58 2.95 3.24; C 0.18 3.94 4.27; C 1.23 4.88 4.38; C 2.16 4.71 3.34; Hf 6.22 7.07 2.11; C 3.95 7.48 3.09; C 4.56 8.75 2.89; C 5.66 8.86 3.78; C 5.73 7.66 4.54; C 4.70 6.79 4.10; Hf 7.19 4.17 2.12; C 5.69 2.24 2.63; C 5.35 3.30 3.53; C 6.42 3.46 4.44; C 7.44 2.53 4.09; C 6.99 1.76 2.99; Hf 9.16 7.97 2.11; C 9.92 10.03 3.25; C 11.06 9.11 3.02; C 10.87 7.98 3.91; C 9.67 8.17 4.62; C 9.04 9.36 4.19"}}], "denser_layers": "With 6 copies PET-MAD's relaxations left no such layer: a copy broke up (38 starts); a copy rose out of contact with the slab (15 starts); two copies came within bonding distance (11 starts). DFT didn't try that count. So the last row is where the search ended, and a real layer may saturate before or after it.", "unevenness": "In rev-vdW-DF2 these counts lie above patches of a thinner and a denser layer: 2 (1.21 eV a cell), 3 (0.85 eV a cell). Either the copies gather into islands, or the cell or the search missed a lower arrangement.", "whether_the_methods_agree_on_further_copies": {"margin_eV": 0.05, "on_each_member's_sign": {"agree": 5, "disagree": 0}, "on_each_pair's_order": {"agree": 9, "disagree": 1}}, "run_times": ["a search for a fragment's layers with the learned potential PET-MAD (146 atoms): 3,194 s on 16 vCPUs (Intel Xeon).", "anneals by molecular dynamics, and relaxations with a learned potential, and not DFT, 5 runs (91 to 135 atoms): 97 to 199 s each on one shared H100.", "relaxations with a learned potential, and not DFT, 5 runs (91 to 135 atoms): 2 to 3 s each on one shared H100.", "rev-vdW-DF2 relaxation of a slab in our DFT code, 21 runs (80 to 135 atoms): 41 to 3,444 s each on 16 vCPUs (AMD EPYC, Intel Xeon).", "rev-vdW-DF2 single point on a slab in our DFT code, with a search for lower electronic states, 7 runs (80 to 135 atoms): 36 to 1,614 s each on 16 vCPUs (AMD EPYC, Intel Xeon).", "r²SCAN+rVV10 single point on a slab in our DFT code, with a search for lower electronic states, 6 runs (80 to 135 atoms): 280 to 1,167 s each on 16 vCPUs (AMD EPYC, Intel Xeon).", "optB88-vdW single point on a slab in our DFT code, with a search for lower electronic states, 6 runs (80 to 135 atoms): 77 to 421 s each on 16 vCPUs (AMD EPYC, Intel Xeon).", "RPBE single point on a slab in our DFT code, with a search for lower electronic states, 6 runs (80 to 135 atoms): 85 to 392 s each on 16 vCPUs (AMD EPYC, Intel Xeon)."]}